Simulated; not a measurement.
{"formula": "CH4CsN3", "space_group": "Pnma", "property": "large polarons", "method": {"name": "r²SCAN+rVV10, by Fröhlich's model and Feynman's solution of it, from the band masses, the Born charges and the vibrations at Γ, with the response to a field in r²SCAN", "program": "dft", "known_error": "In our tests on six simple semiconductors and halides, the electrons' coupling lay within 20% of the value that follows from measurements in five (listed by Devreese, arXiv:cond-mat/0004497) and was half of it in CuCl (whose measured phonon we took from memory), and holes, edges of d or f bands and compounds of Pb, Bi or Po weren't tested."}, "notes": ["Masses are in electron masses, at the polar phonons' energy from each band edge, and α is the Fröhlich coupling. The model leaves out short-range forces, which can trap a carrier whatever its α.", "Here k is in the reciprocal vectors of the cell that is given.", "The remaining notes are on the crystal's structure and ground state.", "The gap in r²SCAN+rVV10 is typically 20 to 30% too narrow, by our tests."], "caution": "Some of these results are doubtful; see the notes after them.", "values": {"electron_frohlich_coupling": null, "electron_polaron_binding_meV": null, "electron_polaron_mass_m_e": null, "hole_frohlich_coupling": 10.6, "hole_polaron_binding_meV": null, "hole_polaron_mass_m_e": null, "mean_longitudinal_polar_phonon_meV": 22}, "structure": {"cell": {"a": 7.042, "b": 7.17, "c": 7.748}, "sites": [["Cs", "4c", 0.0167, 0.25, 0.0787], ["C", "4c", 0.1225, 0.25, 0.6307], ["N", "4c", -0.0128, 0.25, 0.5026], ["N", "8d", 0.1805, 0.0813, 0.6834], ["H", "8d", 0.0598, 0.6277, 0.5501], ["H", "8d", 0.2162, 0.5997, 0.2742]], "relaxed_in": "r²SCAN+rVV10", "starting_structure": "a calculated one from the Materials Project"}, "ground_state": {"method": "r²SCAN+rVV10", "program": "dft", "energy_above_hull_meV_per_atom": 0, "magnetic_order": "none"}, "notes_on_the_results": {"notes": ["ε∞ is 3.02 and ε₀ is too large to be sure of, and 1/ε∞ − 1/ε₀, as a mean over directions, is 0.242. The longitudinal polar modes that screen most lie between 8 and 103 meV. One mean stands for them only roughly.", "Electrons, at Γ: the conductivity mass is 0.22, and α uses ⟨√m⟩² = 1.3. Summed over the polar modes, α is 8.00, and with a mean phonon of 22 meV the length √(ħ/2mω) is 11.5 Å. The polaron is bound by 215 meV, and its mass is 0.42. With the band's anisotropy, the coupling is taken to add to the polaron's mass as α = 3.03 would in a round band. By direction and band, the masses run from about 0.53 to 22 or more, so one mass stands for them only roughly. The polaron's binding and mass are unsure, since so strongly coupled a carrier may well trap itself and hop, which a large polaron's model doesn't describe. None of these numbers for the electrons counts as a value, since in some directions their band turns back short of the energy at which its mass is fitted, which can make the conductivity mass several times too light, and since in r²SCAN+rVV10 another valley at a point near k = (0.37, 0, 0.23), or a flat stretch of the band, lies within 0.05 eV of their edge, and the model leaves that out.", "Holes, at a point near k = (0, 0.17, 0): the conductivity mass is 2.4, and α uses ⟨√m⟩² = 2.6. Summed over the polar modes, α is 10.64, and with a mean phonon of 23 meV the length √(ħ/2mω) is 8.0 Å. The polaron is bound by 338 meV, and its mass is 800. With the band's anisotropy, the coupling is taken to add to the polaron's mass as α = 12.48 would in a round band. By direction and band, the masses run from about 1.4 to 6.7 or more, so one mass stands for them only roughly. The polaron's binding and mass count as no value, since so strongly coupled a carrier may well trap itself and hop, which a large polaron's model doesn't describe."]}, "run_times": {"this_property": ["r²SCAN+rVV10 finite-difference Γ-point phonons with their ground state (36 atoms, 36 k-points): 2.3 min on 16 vCPUs (AMD EPYC).", "r²SCAN DFPT permittivity and Born charges with their ground state (36 atoms, 36 k-points, further k-points of its own for the field's response): 15 s on 16 vCPUs (AMD EPYC).", "r²SCAN+rVV10 single point with band energies, 6 runs (36 atoms, 36 k-points): from 6 s (bands at 5 k-points) to 18 s (bands at 98 k-points) on 16 vCPUs (AMD EPYC), summing to 60 s.", "Together these used 57 vCPU-minutes."]}}